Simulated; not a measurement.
{"formula": "Cs2LaBiS4", "space_group": "P2/m", "property": "relaxed structure and formation energy", "method": {"name": "r²SCAN+rVV10", "program": "dft"}, "notes": ["A learned potential took the relaxation's first steps, and DFT finished it. No distortion of lower symmetry was looked for, except any that an order of spins or orbitals brings, so the crystal may be unstable against one.", "The values with spin–orbit coupling rest on a further run, with no atom moved. All the others leave it out. In our tests on four compounds of Pb, formation energies lay 0.12 eV per atom below measured enthalpies on average without the coupling, and 0.03 below with it.", "The hull is built from a list of measured and predicted phases of these elements, in the same method. Most of those were relaxed by a learned potential and then loosely by DFT, which in a few left the potential's cell as it was.", "Without spin–orbit coupling, which lowers free atoms of Tl, Pb, Bi and Po, the cohesive energy is too high.", "A label such as Cs1 counts that element's sites, in the structure's order.", "The formation energy is relative to bcc Cs, double hcp La, rhombohedral Bi and orthorhombic S₈.", "Our list of phases has no other structure of this formula, so none was compared.", "Without spin–orbit coupling, the gap in r²SCAN+rVV10 of a compound of Pb, Bi or Po can be far wider than the real one, as it is in PbTe and Bi₂Te₃.", "With spin–orbit coupling a gap in r²SCAN+rVV10 is usually too narrow, so it needn't be nearer the real one than the gap without."], "structure": {"cell": {"a": 7.328, "b": 4.237, "c": 8.399, "beta": 106.92}, "sites": [["Cs", "1a", 0, 0, 0], ["Cs", "1e", 0.5, 0.5, 0], ["La", "1f", 0, 0.5, 0.5], ["Bi", "1g", 0.5, 0, 0.5], ["S", "2m", 0.2342, 0, 0.6907], ["S", "2n", 0.2734, 0.5, 0.3093]], "relaxed_in": "r²SCAN+rVV10", "before_relaxation": {"source": "a calculated one from the Alexandria database", "space_group": "P2/m", "cell": {"a": 7.411, "b": 4.298, "c": 8.449, "beta": 107.08}, "sites": [["Cs", "1a", 0, 0, 0], ["Cs", "1e", 0.5, 0.5, 0], ["La", "1f", 0, 0.5, 0.5], ["Bi", "1g", 0.5, 0, 0.5], ["S", "2m", 0.2319, 0, 0.6882], ["S", "2n", 0.273, 0.5, 0.3112]]}}, "values": {"formation_energy_eV_per_atom": -1.565, "energy_above_hull_meV_per_atom": 0, "cohesive_energy_eV_per_atom": 4.14, "band_gap_eV": 2.21, "gap_is_direct": false, "least_direct_gap_eV": 2.55, "density_g_per_cm3": 4.94, "volume_Å3_per_atom": 31.19, "magnetic_order": "none", "formation_energy_with_spin_orbit_eV_per_atom": -1.521, "band_gap_with_spin_orbit_eV": 1.76, "least_direct_gap_with_spin_orbit_eV": 2.02, "dimensions_of_bonding": 3, "is_polar": false, "nearest_neighbours_Å": {"Bi–S": 2.86, "La–S": 2.9, "Cs–S": 3.47}, "neighbours": {"Cs1": "6 S (4 at 3.50 and 2 at 3.51 Å)", "Cs2": "6 S (2 at 3.47 and 4 at 3.48 Å)", "La": "6 S (4 at 2.90 and 2 at 2.91 Å) [LaS₆ octahedron, angles 85 to 95°]", "Bi": "6 S (2 at 2.86 and 4 at 2.87 Å) [BiS₆ octahedron, angles 85 to 95°]", "S1": "1 Bi at 2.86 Å, 2 La at 2.90 Å and 3 Cs (2 at 3.48 and 1 at 3.51 Å)", "S2": "2 Bi at 2.87 Å, 1 La at 2.91 Å and 3 Cs (1 at 3.47 and 2 at 3.50 Å)"}, "lowest_mixture_of_other_formulas": [{"formula": "CsBiS2", "space_group": "R-3m", "share_of_atoms": 0.5, "formation_energy_eV_per_atom": -0.935, "structure_is_by_analogy": true}, {"formula": "CsLaS2", "space_group": "P6_3/mmc", "share_of_atoms": 0.5, "formation_energy_eV_per_atom": -2.196, "structure_is_by_analogy": true}], "energy_above_that_mixture_meV_per_atom": 0}, "notes_on_the_results": {"notes": ["Through its 6 S, La shares edges with 2 La and 4 Bi. Through its 6 S, Bi shares edges with 4 La and 2 Bi. That count leaves out Cs.", "No moments survive from a start with parallel spins.", "The band gap is indirect, from the zone-boundary point k = (0, 0.5, 0.5) to the zone-boundary point k = (0, 0, 0.5). The least direct gap lies at the zone-boundary point k = (0.5, 0, 0). Here k is in the reciprocal axes of the conventional cell."], "on_the_method": {"known_error": "On compounds with a large volume per atom in our tests, it missed measured formation enthalpies by 0.06 eV per atom and volumes by 1.7% on average. Its competing phases and elements may have used any of our builds. Put on one zero, their energies agreed within 0.13 meV per atom in nine of ten, but about one magnetic run in fifty ended in another state."}}, "run_times": {"relaxation_and_ground_state": ["The learned potential PET-MAD, first guess at the structure, which DFT may not use (8 atoms): 15 s on 4 vCPUs (AMD EPYC).", "r²SCAN+rVV10 single point, 3 runs (8 atoms): from 7 s (36 k-points, spin-polarised) to 15 s (32 k-points) on 4 vCPUs, summing to 32 s.", "r²SCAN+rVV10 relaxation (8 atoms, 36 k-points, 5 steps): 9 s on 4 vCPUs (AMD EPYC).", "r²SCAN+rVV10 single point with band energies (8 atoms, 36 k-points, bands at 100 k-points): 5 s on 16 vCPUs (AMD EPYC).", "r²SCAN+rVV10 single point with band energies (8 atoms, 36 k-points, bands at 40 k-points): 17 s on 4 vCPUs (Intel Xeon).", "r²SCAN+rVV10+SOC single point with band energies, 2 runs (8 atoms, 32 k-points): 7 s (bands at 12 k-points) and 16 s (with a search for the band edges over many further k-points) on 16 vCPUs.", "Together these used 12 vCPU-minutes."]}}